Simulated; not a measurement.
{"formula": "C6H14N4O2", "space_group": "C2/c", "property": "orbital make-up of the electronic states", "method": {"name": "r²SCAN+rVV10, with Löwdin's projections of the states", "program": "our DFT code", "known_error": "In our tests on 61 crystals, our DFT code and VASP agreed within 0.05 eV on a centre and 1 point on a share nine times in ten, but another choice of orbitals often changes a share by 10 to 60% of itself, and typically moves a centre by 0.1 eV, or by 0.3 for an early metal's d and 0.7 for a metal's p."}, "notes": ["Our DFT code projects the states on free atoms' orbitals, made orthogonal by Löwdin's method, and our own script averages over energy, so counts and shares are approximate.", "A shell's centre is the mean energy of the middle 80% of its filled states, over all its element's atoms, and its marks are the means around their 10% and 90% points. Its count includes its share of the bonds, so a formally empty shell has one too.", "What a shell has below the lowest energy that is counted, as in the 2s bands of N, O and F, is left out, so its count can be short.", "Energies are from the valence-band top, and states are counted down to −12 eV. A shell may have gaps between its marks, so its centre is a mean and needn't be a level. Weight in a distant band can pull a mark far out, and the centre too.", "The shares of the highest filled and the lowest empty state are means over any states that are degenerate with them. Those within 0.3 eV can differ, since a flatter band nearby can outweigh that state.", "The rest of the states lies in shells that aren't named, such as most elements' outer s, or in no orbital, as between the atoms.", "The remaining notes are on the crystal's structure and ground state.", "In a crystal of molecules, the gap in r²SCAN+rVV10 was typically 35 to 45% narrower than by G₀W₀ in our tests."], "caution": "The crystal's structure or ground state is in some doubt; see the notes after the results.", "values": {"filled_shells": {"C 2p": {"electrons_per_atom": 2.6, "centre_eV": -5.12, "lower_mark_eV": -8.7, "upper_mark_eV": -2.8}, "H 1s": {"electrons_per_atom": 0.6, "centre_eV": -5.92, "lower_mark_eV": -10.0, "upper_mark_eV": -2.2}, "O 2p": {"electrons_per_atom": 4.8, "centre_eV": -2.86, "lower_mark_eV": -7.0, "upper_mark_eV": -1.0}, "N 2p": {"electrons_per_atom": 4.0, "centre_eV": -5.02, "lower_mark_eV": -9.6, "upper_mark_eV": -0.4}}, "shares_within_0.3_eV_of_the_valence_band_top_percent": {"N 2p": 85, "H 1s": 8, "C 2p": 5, "O 2p": 1, "the rest": 1}, "shares_within_0.3_eV_of_the_conduction_band_bottom_percent": {"C 2p": 39, "N 2p": 17, "H 1s": 14, "O 2p": 10, "the rest": 19}, "shares_of_the_highest_filled_state_percent": {"N 2p": 84, "H 1s": 9, "C 2p": 6, "the rest": 1}, "shares_of_the_lowest_empty_state_percent": {"C 2p": 34, "H 1s": 18, "N 2p": 17, "O 2p": 8, "the rest": 23}}, "structure": {"cell": {"a": 12.161, "b": 7.361, "c": 9.122, "beta": 103.33}, "sites": [["C", "8f", 0.0206, 0.0781, 0.0538], ["C", "8f", 0.0796, 0.2227, 0.9814], ["C", "8f", 0.1624, 0.476, 0.5446], ["H", "8f", 0.022, 0.2752, 0.88], ["H", "8f", 0.0511, 0.1398, 0.4106], ["H", "8f", 0.0791, 0.0262, 0.1552], ["H", "8f", 0.1086, 0.361, 0.1937], ["H", "8f", 0.1522, 0.1627, 0.9467], ["H", "8f", 0.1938, 0.3779, 0.7594], ["H", "8f", 0.2384, 0.2379, 0.6259], ["O", "8f", 0.1732, 0.455, 0.4118], ["N", "8f", 0.1166, 0.3709, 0.086], ["N", "8f", 0.1956, 0.3483, 0.6513]], "relaxed_in": "r²SCAN+rVV10", "starting_structure": "a measured one from the Crystallography Open Database"}, "ground_state": {"method": "r²SCAN+rVV10", "program": "our DFT code", "energy_above_hull_meV_per_atom": 60, "magnetic_order": "none"}, "notes_on_the_results": {"notes": ["The remaining notes are on the crystal's structure and ground state.", "Its volume ends 7% smaller and its cell's a ends 7% shorter than in the measured structure from which it began. The calculation leaves out thermal and zero-point expansion."]}, "run_times": {"this_property": ["Our DFT code, r²SCAN+rVV10 single point with density of states (52 atoms, 48 k-points, 567-point k-mesh for the density of states): 55 s on 16 vCPUs (AMD EPYC)."]}}